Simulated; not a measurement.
{"film": "IrAl", "face": "IrAl(110)", "precursor": "Ir(Me-amd)(CO)2", "co_reactants": ["Al(CH3)3"], "abbreviations": {"HMe-amd": "N,N'-dimethylacetamidine, C4H10N2", "Me-amd": "N,N'-dimethylacetamidinate, C4H9N2"}, "about": "A calculated cycle of thermal atomic layer deposition (ALD), in growth on one face of the film itself, so it says nothing of nucleation on another material. Its values are calculated, and use a measurement only where they say so. The precursor and the process may never have been tried, and volatility wasn't calculated. * marks an adsorbed species, (g) a gas and (s) a solid. Formulas show which atoms are joined, and no multiple bonds.", "caveat": "In rev-vdW-DF2's tests of this slab with Cl, CO and an adatom, a finer k-mesh than the energies' moved an energy of adsorption by up to 0.04 eV (2.2%), a wider cell (where the site was the same) by 0.02 eV (1.0%), and more held layers by 0.08 eV (4.1%), where the percentages are of those energies' mean size.", "series": ["Thermal ALD on IrAl(110) with Al(CH3)3, in which the metal's precursor changes", "Thermal ALD on IrAl(110) from Ir(Me-amd)(CO)2, in which the co-reactant changes", "Thermal ALD from Ir(Me-amd)(CO)2 and Al(CH3)3, in which the film or its face changes"], "conditions": "Ir(Me-amd)(CO)2 at 10 Pa for 2 s, then Al(CH3)3 at 100 Pa for 10 s, each followed by 5 s in vacuum. Single Al(CH3)3 units are in equilibrium with larger molecules, which are taken to land as such units with no barrier.", "method": {"slab": "The slab was cut from the crystal at rev-vdW-DF2's lattice (a = 3.006 Å), and is 6.5 Å thick, with its lowest 50% of atoms held and Al and Ir outermost. In rev-vdW-DF2 it had the lowest surface energy, by only 1 to 3%, of 8 endings of 5 low-index faces that aren't polar, each in its smallest cell, at chemical potentials midway between those of the film's equilibria with its two neighbouring solids.", "dft": "Plane-wave PAW DFT in our DFT code. Each adsorbed fragment and each step was calculated alone on a slab about 11 to 14 Å wide. Learned potentials proposed poses and paths, and rev-vdW-DF2 gave the structures and the adsorbates' harmonic vibrations. r²SCAN+rVV10, optB88-vdW and RPBE are single points on those. optB88-vdW is close kin to rev-vdW-DF2, so their agreement shows little. RPBE has no dispersion, and can leave a molecule unbound on those structures, which acts as a false barrier to its landing, so its kinetics means little for bulky precursors.", "network": "The steps were listed by rule: the loss of each ligand, the scissions of small fragments, chosen transfers of H and of ligands, and the ways to volatile products. A step outside that list may be faster. A metal complex or silane that any of our cycles doses is taken only in the pose in which it lands, even where a step makes it on the face. Some have a form that is lower by 0.2 to about 2 eV, so such a step can be far too slow. A larger ligand breaks down only by the one or two routes that a rough search with the learned potential PET-MAD found easiest, and takes H in one order. That choice matters: for one Ru precursor, adding other cycles' carbon fragments cut the growth 7 to 600 times, and the precursor's own deposition thousands of times. The co-reactant by itself runs on all this cycle's steps, which depend on the precursor's ligands, so its own deposit, and whether growth counts as self-limited, can differ greatly between cycles on one face.", "rates": "Harmonic transition-state theory, on the adsorbates' own modes less a saddle's lowest, with those under 50 cm⁻¹ raised to that, and ideal gases with their full entropy. There's no tunnelling, and equivalent paths count once. Diffusion and a molecule's landing in its adsorbed state are assumed to have no barrier. An atom joins or leaves a solid, with no barrier, as a bare adatom. On a flat face a lone one usually lies well above the solid, so the last ligand may leave more easily at a real step or island. A metal atom can also do so with one of the face's O, as at a kink, and in a further run with one halogen. Either can give etching, which may or may not be real. Where DFT's layers of a compound film's own elements, or of Al or Zn, gather into islands, atoms also pass straight between those and the solids, which can speed etching as well as growth, though a step's values are a lone adatom's. Other atoms first have to leave theirs.", "simulation": "Our own mean-field rate equations, with 15 sites a nm² and nothing fitted to measurements, ran from the clean face for up to 100 cycles. Residues can go on building up for thousands, so even a growth that isn't marked as still changing may later fall, or stop. By-products never return, one with a metal, Si or B but no C or H leaves no faster than its vapour pressure in that functional allows (where it isn't also a reactant, and the calculated solids and 100 Pa of O2 can make it up; RPBE's is often many powers of ten above the others', and can give false etching), and the face keeps its structure. In a cycle, residues stay on top and block the face, and a solid that their chemical potentials favour is only noted. The precursor was also run by itself, on the steps that all its cycles on this face share, and once more with its metal's carbides, nitrides, oxides and phosphides free to grow and one atomic layer of the film within reach. Any carbon of its own can also become graphite, with no barrier, in a third such run, and in no other. In those three its own O, and its N except on a nitride, are crowded as its other fragments are. No other solid has a surface of its own, so the model can miss the growth of an oxide that ends a real window. The cycles ended sooner only where they repeated exactly, or were very slow to integrate. Any others are marked as still changing if their deposit varied by over 5% plus 0.005 atoms a nm² in the last 30, unless they swing. A swing's mean can depend on the time steps. The metal and each calculated compound of the film's two elements can grow, with no barrier to nucleation or to mixing, though a bare metal atom reaches a compound only through its pure solid, and one atomic layer of the earlier film can react in each cycle, or in the whole of a reactant's run by itself. Many windows rest on that depth. Bare foreign adatoms that are under 1e-20 a site name no solid, unless the face also holds islands of them, or bare carbon chains.", "crowding": "A fragment's binding weakens as in DFT's layers of it, or of one with the same two or more atoms other than H, and steeply beyond the densest, which a small cell can make too sharp for a large ligand. Any other, and NH3, is raised by the layer's spreading pressure times its van der Waals footprint, and if it's volatile by at most its binding. Any attraction in DFT's layers is left out, unless single atoms gather into islands. A gas with a calculated vapour pressure counts as volatile above 1e-4 Pa, a sharp switch that can itself start or stop the growth. Only this cycle's own layers lend their curves, so another cycle on this face may crowd the same fragment differently. A molecule that may lie on top of the layer takes almost no room, so one that evaporates slowly can pile up past a layer. A metal complex's saddle is raised as its reactants are, and any other by the mean of its two sides. There are no hydrogen bonds between unlike species, so NH3 and H2O are hindered too much. In 5678 of our rev-vdW-DF2 calculations of a fragment or a saddle in a layer of another, made after this rule was chosen, the mean rise was 0.52 eV, and 0.80 eV by this rule, whose mean error was 0.50 eV (77% of the rises' mean size). 40% of those layers were of O, CO, Cl or F, and 75% on pure metals. A full layer can jam, since a step's products need their whole size in it, which can give a false lack of growth. Growth can be very sensitive to those sizes: making one residue 7% smaller cut one cycle's a hundredfold, and giving fragments that differ only in H their own sizes, in place of one, moved some onsets by over 200 K, in several functionals alike. The model also assumes that H crowds only H, that bare metal atoms crowd only each other, that a co-reactant's own O, N, halogen, Si, B, Al or Zn species crowd only each other (but for O beside a halide or oxide precursor), and that all the rest crowd each other. In DFT's layers those groups do crowd each other. The assumption stands in for a real layer's defects and for reactions on top of it, so the groups' amounts can add up to more than a real face holds. One further run has a single group. Where a layer was calculated in two cells, and its lone fragment binds more strongly in the wider one than in the narrower, that gain is left out, as is any smaller repulsion."}, "checks_against_measurements": ["This model missed our pass mark against published processes (70% of each outcome right, and temperatures within 50 K, better than guessing their median and 75% in order). So did an earlier version, whose cases guided its changes. It ran at its own doses, on flat faces, and is fitted to no case, but wasn't built blind to any. Growth counted, self-limited or not, at any temperature that the paper tried, unless one foreign solid stayed favoured. The figures are rev-vdW-DF2's. Its new cases are too few for a pass. Of 6 processes that grew the metal, it grew it in 3, but all of those are just old cases with one more dose. In 6 that grew an oxide or a nitride, it grew no metal, but nothing else either. For 7 precursors, its temperatures of decomposition were a mean 219 K from the published ones (42% of the absolute temperature; +162 K with its sign), or 120 K (23%; +40 K) if their carbon can become graphite, against 85 K for guessing their median. Many of the published ones are only upper bounds, and one is disputed. On the old cases, which are no test of the changes, it grew the metal in 19 of the 24 that did (RPBE in 4, and rev-vdW-DF2 in 2 if every adsorbate crowds every other), and wrongly in 3 of the 11 that didn't. It was off by 78 K (16%; +58 K) in 18 lowest reported temperatures of growth, against 47 K for guessing, and by 267 K (50%; +255 K) in 8 of decomposition, or 126 K (24%; +37 K) with graphite, against 86 K. Temperatures outside 50 to 650 °C count as those ends, and without graphite 9 of the 15 precursors didn't decompose below 650 °C. Most of the processes that grew the metal burn the ligands of Ru, Rh or Ir, and none confirms the model's growth from a chloride, or of a silicide or an aluminide.", "Against the tabulated enthalpies of 26 whole reactions of 12 precursors (halides, carbonyls and RuO₄), for each molecule of precursor, the mean absolute error was 1.57 eV (47% of the mean size) in rev-vdW-DF2, 1.59 (47%) in r²SCAN+rVV10, 1.94 (57%) in optB88-vdW and 1.76 (52%) in RPBE. Every one was too far uphill in every method, so the methods' spread doesn't show this error. VASP repeated three of them in all but RPBE, and was a further 0.05 to 0.36 eV uphill (2% to 13% of the error). In rev-vdW-DF2, 93 differences between them of over 0.3 eV (5.1 on average) were 15% off, and 95% had the right sign. So rev-vdW-DF2 missed our pass mark (0.5 eV and 15%). For 3 that burn two precursors' ligands, the mean absolute error was 5.53 eV (8.9% of the mean size) in rev-vdW-DF2, 4.46 (7.1%) in r²SCAN+rVV10, 5.67 (9.1%) in optB88-vdW and 4.88 (7.8%) in RPBE. So rev-vdW-DF2 missed our pass mark (the same).", "Against 15 barriers of small molecules on Ru, Rh, Ir and NiAl, derived from measurements (three are those of functionals that match molecular beams, one of them RPBE), the mean absolute error was 0.41 eV (46% of the mean size) in rev-vdW-DF2, 0.50 (55%) in r²SCAN+rVV10, 0.35 (39%) in optB88-vdW and 0.16 (18%) in RPBE. On average rev-vdW-DF2 put the 7 from the gas 0.56 eV (77%) too low, the 5 splittings on the surface 0.29 eV (31%) too low and the 3 recombinations 0.28 eV (22%) too high. In rev-vdW-DF2, 29 differences between them of over 0.2 eV (0.87 on average) were 58% off, and 86% had the right sign. So rev-vdW-DF2 missed our pass mark (0.2 eV and 25%, with differences under 50% off and 85% right in sign). RPBE met it. Trends between faces are barely tested. No measured case had a halogen, a precursor or a large ligand, or was on Mo or a silicide.", "Against 9 binding energies of H, O and small molecules on Ru, Rh and Ir, derived from measurements, the mean absolute error was 0.33 eV (29% of the mean size) in rev-vdW-DF2, 0.49 (43%) in r²SCAN+rVV10, 0.33 (29%) in optB88-vdW and 0.29 (25%) in RPBE. In rev-vdW-DF2, all of them were too strong. RPBE's error is mostly that of NH₃ and two alkanes, which it binds too weakly or not at all. In rev-vdW-DF2, 7 differences between them of over 0.2 eV (0.61 on average) were 25% off, and 100% had the right sign. So rev-vdW-DF2 missed our pass mark (0.2 eV and 25%, with differences under 50% off and 85% right in sign). Trends between faces are barely tested. No measured case had a halogen, a precursor or a large ligand, or was on Mo or a compound."], "this_network": {"fragments": 74, "steps": {"with a saddle": 119, "with no saddle on their lowest proposed path": 1, "with an estimated top": 1}, "layers": 20}, "how_steps_are_given": "Each functional's list is the reaction energy and the barrier (electronic, in eV), and log10 of the rate constant per second at 200, 300 and 400 °C. All are for the bare face, and count from reactants that lie apart, so crowding changes them. A rate is the constant times each reactant's coverage, and a landing's is for one site at its dose's pressure. The bonds and the prefactor are rev-vdW-DF2's, and the prefactor goes with the electronic barrier at 300 °C. The lists of fastest steps rank only scissions, chosen transfers and desorption, and not additions or most other reverse steps, which may be faster.", "cycle": {"simulation": "rev-vdW-DF2's at 125 °C", "outcome": "unlimited growth, off the film's composition, with solid C favoured", "its last cycle's balance for each Ir atom, to two figures, without traces but with side reactions, which an endless supply of gas can make huge": "Ir(Me-amd)(CO)2(g) → Ir(s) + CH3NC(CH3)NCH2(g) + 2 CO(g) + 0.51 H2(g)", "doubt": "For its gases to leave at 125 °C, the model's crowding has to weaken their binding: CH3NC(CH3)NCH2's by at least 1.2 eV. On a real face they may stay, or react in another way.", "route": "One closed route along that cycle's net flows, for one unit of Ir. Others run beside it, so its net reaction needn't be the balance. On balance this route takes up no Al(CH3)3.", "net": {"reaction": "Ir(Me-amd)(CO)2(g) → Ir(s) + CH3NC(CH3)NCH2(g) + 2 CO(g) + 1/2 H2(g)", "electronic energy, and free energy at 200, 300 and 400 °C with each gas at 1 bar, in eV": {"rev-vdW-DF2": [2.55, 0.64, 0.3, -0.04], "r²SCAN+rVV10": [2.72, 0.8, 0.46, 0.12], "optB88-vdW": [2.55, 0.63, 0.29, -0.05], "RPBE": [2.53, 0.61, 0.27, -0.07]}, "agreement": "The functionals agree on the sign at 300 °C, where they differ by up to 0.19 eV, or 58% of its mean size.", "by_other_methods": {"about": "Enthalpy at 298 K, partly from measurement. The gases and the solid's free atoms are in each method, in Gaussians, with rev-vdW-DF2's vibrations. The atoms condense by their elements' measured enthalpies of sublimation (CRC Handbook, 2000), and a compound forms from its elements in rev-vdW-DF2. It has no spin–orbit coupling, whose lowering of a heavy atom would put deposition further downhill. No rate or simulation uses it. Against the tabulated enthalpies of 12 reductions of gaseous halides and oxides by H₂, the mean absolute error was 0.46 eV (20% of the mean size) in ωB97M-V, 0.55 (23%) in ωB97M(2) and 0.35 (15%) in CCSD(T). So ωB97M-V missed our pass mark (0.5 eV and 15%). On the 26 reactions by which the slabs' methods were checked, the mean absolute error was 0.72 eV (21% of the mean size) in ωB97M-V, 0.85 (25%) in ωB97M(2) and 0.32 (9.4%) in CCSD(T). On the 3 that burn ligands, the mean absolute error was 1.68 eV (2.7% of the mean size) in ωB97M-V, 1.68 (2.7%) in ωB97M(2) and 0.32 (2.1%) in CCSD(T) (on the 1 that gave a value). No scored case had Rh or Ir.", "enthalpy_at_25_°C_eV": {"CCSD(T)": 2.01, "ωB97M-V": 1.7, "ωB97M(2)": 2.52}}}, "doses": [{"dose": "Ir(Me-amd)(CO)2", "sum": "Ir(Me-amd)(CO)2(g) → Ir(s) + CH3NC(CH3)NCH2(g) + 2 CO(g) + 1/2 H2(g)", "steps": [{"step": "Ir(Me-amd)(CO)2(g) → Ir(Me-amd)(CO)2*", "rev-vdW-DF2": [-3.05, 0.0, 3.6, 3.6, 3.6], "r²SCAN+rVV10": [-3.48, 0.0, 3.6, 3.6, 3.6], "optB88-vdW": [-3.04, 0.0, 3.6, 3.6, 3.6], "RPBE": [-0.93, 0.0, 3.6, 3.2, 2.2]}, {"step": "Ir(Me-amd)(CO)2* → Ir(CH3NC(CH3)NCH2)(CO)2* + H*", "rev-vdW-DF2": [-0.12, 0.65, 8.5, 9.4, 10.1], "r²SCAN+rVV10": [-0.2, 0.59, 9.2, 10.0, 10.6], "optB88-vdW": [0.03, 0.8, 6.9, 8.2, 9.0], "RPBE": [-0.15, 0.54, 9.7, 10.4, 11.0], "bonds_at_the_saddle": "C–H 1.79 Å", "log10_prefactor": 15.2}, {"step": "Ir(CH3NC(CH3)NCH2)(CO)2* → Ir(CO)2* + CH3NC(CH3)NCH2*", "rev-vdW-DF2": [-0.66, 0.48, 7.3, 8.2, 8.8], "r²SCAN+rVV10": [-0.68, 0.56, 6.5, 7.5, 8.2], "optB88-vdW": [-0.78, 0.45, 7.7, 8.5, 9.1], "RPBE": [-0.76, 0.68, 5.2, 6.5, 7.4], "bonds_at_the_saddle": "Ir–N 2.79 Å", "log10_prefactor": 12.4}, {"step": "CH3NC(CH3)NCH2* → CH3NC(CH3)NCH2(g)", "rev-vdW-DF2": [2.9, 2.9, -10.4, -5.2, -1.6], "r²SCAN+rVV10": [3.21, 3.21, -13.7, -7.9, -3.9], "optB88-vdW": [2.87, 2.87, -10.2, -5.0, -1.4], "RPBE": [1.44, 1.44, 5.1, 7.6, 9.3], "log10_prefactor": 20.3}, {"step": "Ir(CO)2* → Ir(CO)* + CO*", "rev-vdW-DF2": [0.03, 0.57, 6.6, 7.6, 8.3], "r²SCAN+rVV10": [0.0, 0.54, 6.9, 7.8, 8.5], "optB88-vdW": [0.04, 0.63, 5.9, 7.1, 7.8], "RPBE": [0.02, 0.74, 4.8, 6.1, 7.0], "bonds_at_the_saddle": "Ir–C 2.59 Å", "log10_prefactor": 12.6}, {"step": "Ir(CO)* → Ir* + CO*", "rev-vdW-DF2": [0.16, 0.66, 5.6, 6.8, 7.7], "r²SCAN+rVV10": [0.14, 0.62, 6.0, 7.2, 8.0], "optB88-vdW": [0.18, 0.73, 4.9, 6.2, 7.2], "RPBE": [0.21, 0.85, 3.6, 5.1, 6.2], "bonds_at_the_saddle": "Ir–C 2.38 Å", "log10_prefactor": 12.6}, {"step": "CO* → CO(g)", "times": "2", "rev-vdW-DF2": [2.19, 2.19, -6.7, -2.8, -0.1], "r²SCAN+rVV10": [2.42, 2.42, -9.0, -4.7, -1.7], "optB88-vdW": [2.11, 2.11, -5.8, -2.0, 0.6], "RPBE": [1.85, 1.85, -3.1, 0.2, 2.5], "log10_prefactor": 16.5}, {"step": "2 H* → H2*, with no saddle by assumption", "times": "1/2", "note": "Many starts of H2* fell apart as they relaxed on the learned potential PET-MAD, so the simulation lets it split and rejoin with no saddle, beside any path that has one. DFT didn't test that.", "reaction_energy_eV": {"rev-vdW-DF2": 1.2, "r²SCAN+rVV10": 1.43, "optB88-vdW": 1.09, "RPBE": 1.04}}, {"step": "H2* → H2(g)", "times": "1/2", "rev-vdW-DF2": [0.04, 0.04, 11.7, 11.6, 11.5], "r²SCAN+rVV10": [0.04, 0.04, 11.7, 11.6, 11.5], "optB88-vdW": [0.06, 0.06, 11.5, 11.5, 11.4], "RPBE": [-0.01, 0.0, 12.2, 12.0, 11.9], "log10_prefactor": 11.9}, {"step": "Ir* → Ir(s)", "reaction_energy_eV": {"rev-vdW-DF2": -1.71, "r²SCAN+rVV10": -1.82, "optB88-vdW": -1.55, "RPBE": -1.53}}]}]}, "competing_reactions": {"fastest_steps_of_each_reactant_and_ligand": {"Ir(Me-amd)(CO)2*": [{"step": "Ir(Me-amd)(CO)2* → Ir(CO)2* + Me-amd*", "rev-vdW-DF2": [-0.37, 0.19, 10.6, 10.9, 11.2], "r²SCAN+rVV10": [-0.43, 0.18, 10.8, 11.1, 11.3], "optB88-vdW": [-0.33, 0.25, 9.9, 10.4, 10.7], "RPBE": [-0.66, 0.18, 10.7, 11.0, 11.3], "bonds_at_the_saddle": "Ir–N 2.62 Å", "log10_prefactor": 12.6}, {"step": "Ir(Me-amd)(CO)2* → Ir(Me-amd)(CO)* + CO*", "rev-vdW-DF2": [-0.78, 0.4, 9.9, 10.6, 11.1], "r²SCAN+rVV10": [-0.95, 0.37, 10.2, 10.9, 11.3], "optB88-vdW": [-0.71, 0.44, 9.5, 10.2, 10.8], "RPBE": [-0.84, 0.01, 13.0, 13.1, 13.1], "bonds_at_the_saddle": "Ir–C 2.87 Å", "log10_prefactor": 14.1}, {"step": "Ir(Me-amd)(CO)2* → Ir(CH3NC(CH3)NCH2)(CO)2* + H*", "values": "as above"}, {"step": "Ir(Me-amd)(CO)2* → Ir(Me-amd)(CO)2(g)", "rev-vdW-DF2": [3.05, 3.05, -10.7, -5.2, -1.3], "r²SCAN+rVV10": [3.48, 3.48, -15.3, -9.0, -4.6], "optB88-vdW": [3.04, 3.04, -10.6, -5.1, -1.3], "RPBE": [0.93, 0.93, 11.9, 13.1, 13.1], "log10_prefactor": 21.6}], "Al(CH3)3*": [{"step": "Al(CH3)3* → Al(CH3)2* + CH3*", "note": "Its lowest proposed path had no saddle. Any further barrier is the height of a pose on that path over the lowest one.", "rev-vdW-DF2": [-0.26, 0.0, 13.0, 13.1, 13.1], "r²SCAN+rVV10": [-0.34, 0.0, 13.0, 13.1, 13.1], "optB88-vdW": [-0.17, 0.0, 13.0, 13.1, 13.1], "RPBE": [-0.28, 0.0, 13.0, 13.1, 13.1], "log10_prefactor": 13.1}, {"step": "Al(CH3)3* → Al(CH3)3(g)", "rev-vdW-DF2": [1.81, 1.81, -1.0, 2.1, 4.3], "r²SCAN+rVV10": [2.07, 2.07, -3.7, -0.1, 2.4], "optB88-vdW": [1.77, 1.77, -0.5, 2.5, 4.7], "RPBE": [0.77, 0.77, 10.0, 11.3, 12.1], "log10_prefactor": 18.1}], "Me-amd*": [{"step": "Me-amd* → CH3NC(CH3)NCH2* + H*", "rev-vdW-DF2": [-0.42, 0.67, 7.1, 8.1, 8.8], "r²SCAN+rVV10": [-0.45, 0.64, 7.3, 8.3, 9.0], "optB88-vdW": [-0.41, 0.69, 6.8, 7.9, 8.6], "RPBE": [-0.24, 0.83, 5.4, 6.7, 7.6], "bonds_at_the_saddle": "C–H 1.40 Å", "log10_prefactor": 14.0}], "CO*": [{"step": "CO* → CO(g)", "values": "as above"}, {"step": "CO* → C* + O*", "rev-vdW-DF2": [1.5, 2.81, -17.1, -12.0, -8.4], "r²SCAN+rVV10": [1.54, 3.0, -19.1, -13.7, -9.8], "optB88-vdW": [1.4, 2.82, -17.2, -12.1, -8.5], "RPBE": [2.09, 3.19, -21.1, -15.4, -11.3], "bonds_at_the_saddle": "C–O 1.79 Å", "log10_prefactor": 12.7}], "CH3*": [{"step": "CH3* → CH2* + H*", "rev-vdW-DF2": [-0.05, 0.48, 8.1, 8.8, 9.3], "r²SCAN+rVV10": [-0.17, 0.39, 9.1, 9.6, 10.0], "optB88-vdW": [0.07, 0.62, 6.6, 7.6, 8.2], "RPBE": [0.08, 0.59, 7.0, 7.8, 8.5], "bonds_at_the_saddle": "C–H 1.55 Å", "log10_prefactor": 13.0}, {"step": "CH3* → CH3(g)", "rev-vdW-DF2": [2.04, 2.04, -4.9, -1.3, 1.1], "r²SCAN+rVV10": [1.93, 1.93, -3.6, -0.3, 2.0], "optB88-vdW": [1.99, 1.99, -4.3, -0.9, 1.5], "RPBE": [1.58, 1.58, 0.1, 2.8, 4.6], "log10_prefactor": 16.6}]}, "the_precursor_alone": {"about": "One dose and purge of the precursor on the clean face at 400 °C, in rev-vdW-DF2's simulation.", "gases_given_off_less_taken_up_per_nm2": {"CO(g)": 6500, "Ir(Me-amd)(CO)2(g)": -3200, "CH3NC(CH3)NCH2(g)": 3200, "H2(g)": 1700, "HCN(g)": 94, "C2H2(g)": 42, "HMe-amd(g)": 0.3}, "left_on_each_nm2": {"C2*": 5.1, "Al(Me-amd)*": 2.6, "CN*": 0.82, "Ir*": 0.068}, "one_of_its_routes": "Ir(Me-amd)(CO)2(g) → Ir(s) + CH3NC(CH3)NCH2(g) + 2 CO(g) + 1/2 H2(g)", "steps": [{"step": "Ir(Me-amd)(CO)2(g) → Ir(Me-amd)(CO)2*", "values": "as above"}, {"step": "Ir(Me-amd)(CO)2* → Ir(Me-amd)(CO)* + CO*", "values": "as above"}, {"step": "Ir(Me-amd)(CO)* → Ir(CO)* + Me-amd*", "rev-vdW-DF2": [0.44, 0.5, 7.7, 8.6, 9.2], "r²SCAN+rVV10": [0.51, 0.55, 7.2, 8.2, 8.9], "optB88-vdW": [0.42, 0.47, 8.0, 8.9, 9.5], "RPBE": [0.2, 0.45, 8.1, 9.0, 9.6], "bonds_at_the_saddle": "Ir–N 2.89 Å", "log10_prefactor": 13.0}, {"step": "Me-amd* → CH3NC(CH3)NCH2* + H*", "values": "as above"}, {"step": "CH3NC(CH3)NCH2* → CH3NC(CH3)NCH2(g)", "values": "as above"}, {"step": "Ir(CO)* → Ir* + CO*", "values": "as above"}, {"step": "CO* → CO(g)", "times": "2", "values": "as above"}, {"step": "2 H* → H2*, with no saddle by assumption", "times": "1/2", "values": "as above"}, {"step": "H2* → H2(g)", "times": "1/2", "values": "as above"}, {"step": "Ir* → Ir(s)", "values": "as above"}]}, "by_thermodynamics": {"about": "Each reactant's most favourable overall reaction by itself or with the film, whatever its rate, among the calculated solids and this network's gases, by rev-vdW-DF2's free energy at 300 °C.", "Ir(Me-amd)(CO)2": {"reaction": "10/3 IrAl(s) + Ir(Me-amd)(CO)2(g) → 2/3 Al2O3(s) + 2 AlN(s) + 13/3 Ir(s) + 15/4 C(s) + 9/4 CH4(g)", "electronic energy, and free energy at 200, 300 and 400 °C with each gas at 1 bar, in eV": {"rev-vdW-DF2": [-9.59, -9.57, -9.53, -9.49], "r²SCAN+rVV10": [-10.18, -10.16, -10.12, -10.07], "optB88-vdW": [-10.24, -10.21, -10.17, -10.13], "RPBE": [-6.48, -6.45, -6.41, -6.37]}, "agreement": "The functionals agree on the sign at 300 °C, where they differ by up to 3.76 eV, or 42% of its mean size."}, "Al(CH3)3": {"reaction": "1/2 IrAl(s) + Al(CH3)3(g) → 1/2 IrAl3(s) + 3/4 C(s) + 9/4 CH4(g)", "electronic energy, and free energy at 200, 300 and 400 °C with each gas at 1 bar, in eV": {"rev-vdW-DF2": [-1.64, -1.99, -2.07, -2.14], "r²SCAN+rVV10": [-1.73, -2.08, -2.16, -2.23], "optB88-vdW": [-1.52, -1.87, -1.94, -2.01], "RPBE": [-1.53, -1.87, -1.95, -2.02]}, "agreement": "The functionals agree on the sign at 300 °C, where they differ by up to 0.22 eV, or 11% of its mean size."}}, "decomposition_in_the_gas": {"method": "Single points in Gaussian bases in our DFT code, on PBE0-D3(BJ) structures, for the single steps that a search with the learned potential OrbMol-v2 found likeliest. Saddles have transition-state theory's rates, and bonds that break without one a ceiling, from rejoining at every collision. The rates are for 10 Pa of the vapour in 100 Pa of N2, and are forward ones alone, so less is lost where the products rejoin. Surfaces, chains and routes of several steps aren't counted, and can be far faster. Against 5 measured rates of silanes' and aluminium alkyls' eliminations at high pressure, the rates were off by a mean factor of 18.1 in ωB97M-V, 19.8 in PBE0-D3(BJ) and 86.0 in r²SCAN-D4. As free-energy barriers, in ωB97M-V, 8 differences between them of over 0.2 eV (0.68 on average) were 29% off, and 100% had the right sign. So ωB97M-V missed our pass mark (tenfold, with differences under 50% off and 85% right in sign). No transition metal's rate was checked, nor the slowing at low pressure. These rates aren't in the simulation.", "Ir(Me-amd)(CO)2": {"fastest_at_400_°C": "Ir(Me-amd)(CO)2 → Ir(Me-amd)(CO) + CO", "log10 of a ceiling on the calculated channels' forward rate per second at 200, 300 and 400 °C": {"ωB97M-V": [-10.6, -5.5, -1.9], "PBE0-D3(BJ)": [-13.8, -8.2, -4.2], "r²SCAN-D4": [-14.9, -9.1, -5.0], "ωB97M(2)": [-12.5, -7.1, -3.3], "CCSD(T)": [-11.4, -6.2, -2.5]}}, "Al(CH3)3": {"fastest_at_400_°C": "Al(CH3)3 → Al(CH3)2 + CH3", "log10 of a ceiling on the calculated channels' forward rate per second at 200, 300 and 400 °C": {"ωB97M-V": [-21.6, -14.8, -9.9], "PBE0-D3(BJ)": [-18.9, -12.6, -8.1], "r²SCAN-D4": [-17.6, -11.4, -7.1], "ωB97M(2)": [-21.1, -14.3, -9.6], "CCSD(T)": [-20.3, -13.7, -9.0]}}}}, "simulated_growth": {"about": "Simulated every 25 °C. Growth is the metal's atoms a nm² in the last cycle, and counts from 0.15. It's unlimited, as in chemical vapour deposition, if it's over 30 or if a dose of the precursor by itself still deposits over a quarter as much after 200 to 1,900 s of it, on the shared steps, which lack any traps or routes that this cycle's add. That deposit may then still be changing, by tenfold or more. What one reactant deposits otherwise is named at about that share, and etching is a net loss of the metal. Such rates assume an endless supply of gas. Self-limited growth needn't be saturated, since the cycle may clear the residues that stop a reactant by itself. A window is where growth is self-limited, the metal's share of the deposit is within 9 at.% of the film's, the precursor doesn't go on depositing with its residues, and no foreign solid is named. One is named only if it's favoured at the end of every dose (in unlimited growth, of the precursor's), among the elements and the incomplete set of compounds, nearly all binary, that were calculated. The face also has to hold over one atom a nm² of each of its foreign elements, even if only in whole ligands, so a solid may be favoured within a window too. Of several, the one that gains most for each of its atoms is named, though another may be more stable. All four functionals put every checked deposition from a halide, a carbonyl or RuO4 too far uphill, by about half of its enthalpy's mean size, so a lack of growth, or etching, may be false even where they agree.", "doubt": "Any metal from the precursor by itself grows at this compound face's rates, though it would soon cover the face, so such growth may be false. As the precursor lands, a ligand already lets go of much of its hold on the metal, so its binding includes that, and its first barriers aren't those of the whole molecule. Whether a search finds such a form is partly chance, and can make similar precursors' binding differ by over 2 eV. The precursor's carbon has no sink in the model's main runs, so any that stays shuts the face, and limits the growth by assumption. A lack of deposition by the precursor alone, or a window's upper end, is therefore no sign that it's stable. In the other limit, if its carbon can also become graphite with no barrier, which may be too easy, the precursor alone first goes on depositing at 125 °C in rev-vdW-DF2. Only bare C atoms and chains become graphite, so any other fragments can jam the face, and delay that by over 100 K.", "rev-vdW-DF2": {"outcomes": {"50 °C": "no growth of IrAl, with solid C favoured", "75 °C": "no growth of IrAl", "100 °C": "no growth of IrAl, with solid C favoured", "125 to 400 °C": "unlimited growth, off the film's composition, with solid C favoured", "425 °C": "unlimited growth, with solid C favoured; the co-reactant by itself, from the clean face, goes on depositing its own metal", "450 °C": "no growth of IrAl, with solid C favoured; the co-reactant by itself, from the clean face, goes on depositing its own metal", "475 to 550 °C": "no growth of IrAl, with solid C favoured", "575 to 600 °C": "no growth of IrAl, with solid C favoured; the co-reactant by itself, from the clean face, goes on depositing its own metal", "625 to 650 °C": "the cycles deposit an excess of the co-reactant's metal, with solid C favoured; the co-reactant by itself, from the clean face, goes on depositing its own metal"}, "°C": [100, 150, 200, 250, 300, 350, 400], "Ir in a cycle": [0.083, 2.2, 12, 140, 930, 2400, 2900], "Al in a cycle": [0, 0, 0, 0.11, 2.6, 21, 140], "Ir from the precursor alone, with no sink for its carbon": [0.029, 1.5, 12, 130, 890, 2400, 3200], "Ir from the precursor alone, if its residues can form solids, and its carbon graphite, with no barrier": [0.029, 1.7, 14, 160, 1200, 4400, 10000], "atoms from Al(CH3)3 alone, in one dose after a long exposure of the clean face": [0, 0, 0, 0.075, 1.4, 14, 110], "still_changing_in_the_last_cycle": "150 to 175 °C", "C left in broken ligands by its first dose": [0.24, 0.43, 1.4, 8.2, 8.8, 9.5, 11], "at_100_°C_where_the_cycles_give_no_growth": {"left_on_each_nm2": {"Al(CH3)*": 7.1, "Ir(CO)2*": 3.4, "H*": 2.5, "C2H2*": 0.4}, "most_limiting_step": "Ir(CO)* → Ir* + CO*, in the dose and purge of Al(CH3)3. Its barrier on the bare face is 0.66 eV. Made ten times faster both ways, it raises the growth a few cycles later from 0.083 to 0.25, the most of 9 tried that pile up no residue. Over the last 20 of 200 more cycles the mean growth is 0.24 with that haste, and 0.083 without. It makes a bare adatom, which real growth may not need."}}, "r²SCAN+rVV10": {"outcomes": {"50 to 125 °C": "no growth of IrAl, with solid C favoured", "150 to 575 °C": "unlimited growth, off the film's composition, with solid C favoured", "600 °C": "unlimited growth, off the film's composition, with solid C favoured; the co-reactant by itself, from the clean face, goes on depositing its own metal", "625 °C": "unlimited growth, with solid C favoured; the co-reactant by itself, from the clean face, goes on depositing its own metal", "650 °C": "the cycles deposit an excess of the co-reactant's metal, with solid C favoured; the co-reactant by itself, from the clean face, goes on depositing its own metal"}, "°C": [100, 150, 200, 250, 300, 350, 400], "Ir in a cycle": [0.011, 0.45, 3.0, 34, 280, 1400, 3300], "Al in a cycle": [0, 0, 0, 0, 0.011, 0.22, 8.3], "Ir from the precursor alone, with no sink for its carbon": [0.0056, 0.3, 2.4, 32, 270, 1300, 3400], "Ir from the precursor alone, if its residues can form solids, and its carbon graphite, with no barrier": [0.0056, 0.37, 2.5, 41, 350, 1900, 6300], "atoms from Al(CH3)3 alone, in one dose after a long exposure of the clean face": [0, 0, 0, 0, 0, 0.14, 1.7], "still_changing_in_the_last_cycle": "150 to 175 °C", "C left in broken ligands by its first dose": [1.5, 1.1, 2.3, 8.7, 8.5, 8.5, 9.4], "at_125_°C_where_the_cycles_give_no_growth": {"left_on_each_nm2": {"H*": 11, "Al(CH3)*": 7.2, "Ir(CO)2*": 2.1, "CO*": 1.0}, "most_limiting_step": "CO* → CO(g), in the dose and purge of Ir(Me-amd)(CO)2. Its barrier on the bare face is 2.42 eV. Made ten times faster both ways, it raises the growth a few cycles later from 0.11 to 0.36, the most of 9 tried that pile up no residue. Over the last 20 of 200 more cycles the mean growth is 0.19 with that haste, and 0.094 without."}}, "optB88-vdW": {"outcomes": {"50 to 100 °C": "no growth of IrAl, with solid C favoured", "125 to 325 °C": "unlimited growth, off the film's composition, with solid C favoured", "350 to 550 °C": "no growth of IrAl, with solid C favoured", "575 to 625 °C": "no growth of IrAl, with solid C favoured; the co-reactant by itself, from the clean face, goes on depositing its own metal", "650 °C": "the cycles deposit an excess of the co-reactant's metal, with solid C favoured; the co-reactant by itself, from the clean face, goes on depositing its own metal"}, "°C": [100, 150, 200, 250, 300, 350, 400], "Ir in a cycle": [0.068, 2.8, 12, 88, 150, 0, 0], "Al in a cycle": [0, 0, 0, 0.061, 1.4, 0, 0.03], "Ir from the precursor alone, with no sink for its carbon": [0.024, 1.5, 10, 86, 160, 140, 120], "Ir from the precursor alone, if its residues can form solids, and its carbon graphite, with no barrier": [0.024, 1.6, 14, 150, 580, 1400, 3300], "still_changing_in_the_last_cycle": "150 to 200, 350 and 450 to 500 °C", "C left in broken ligands by its first dose": [0.3, 0.036, 0.31, 6.1, 9.7, 10, 11], "at_100_°C_where_the_cycles_give_no_growth": {"left_on_each_nm2": {"Al(CH3)*": 6.9, "Ir(CO)2*": 3.6, "H*": 0.57, "C2H2*": 0.17}, "most_limiting_step": "Ir(CO)* → Ir* + CO*, in the dose and purge of Al(CH3)3. Its barrier on the bare face is 0.73 eV. Made ten times faster both ways, it raises the growth a few cycles later from 0.068 to 0.22, the most of 9 tried that pile up no residue. Over the last 20 of 200 more cycles the mean growth is 0.22 with that haste, and 0.07 without. It makes a bare adatom, which real growth may not need."}}, "RPBE": {"outcomes": {"50 to 125 °C": "no growth of IrAl, with solid C favoured", "150 to 325 °C": "unlimited growth, off the film's composition, with solid C favoured", "350 to 500 °C": "no growth of IrAl, with solid C favoured", "525 to 575 °C": "no growth of IrAl, with solid C favoured; the co-reactant by itself, from the clean face, goes on depositing its own metal", "600 to 650 °C": "the cycles deposit an excess of the co-reactant's metal, with solid C favoured; the co-reactant by itself, from the clean face, goes on depositing its own metal"}, "°C": [100, 150, 200, 250, 300, 350, 400], "Ir in a cycle": [0.012, 0.39, 3.5, 17, 58, 0, 0], "Al in a cycle": [0, 0, 0, 0, 0, 0.074, 0], "Ir from the precursor alone, with no sink for its carbon": [0.02, 0.27, 3.4, 19, 63, 170, 420], "Ir from the precursor alone, if its residues can form solids, and its carbon graphite, with no barrier": [0.02, 0.27, 3.4, 19, 63, 170, 430], "still_changing_in_the_last_cycle": "375 and 425 to 450 °C", "earlier_cycles_that_did_grow_where_the_last_doesn't,_if_ten_or_more": {"350 °C": 44, "375 °C": 10}, "C left in broken ligands by its first dose": [0, 0, 0, 0, 0, 0, 0], "at_125_°C_where_the_cycles_give_no_growth": {"left_on_each_nm2": {"Al(CH3)*": 5.9, "CO*": 3.6, "C2H2*": 0.27, "Ir(CO)2*": 0.076}, "most_limiting_step": "CO* → CO(g), in the dose and purge of Al(CH3)3. Its barrier on the bare face is 1.85 eV. Made ten times faster both ways, it raises the growth a few cycles later from 0.11 to 0.3, the most of 10 tried that pile up no residue. Over the last 20 of 200 more cycles the mean growth is 0.31 with that haste, and 0.11 without."}}, "rev-vdW-DF2, if every adsorbate crowds every other": {"50 to 350 °C": "no growth of IrAl, with solid C favoured", "375 to 425 °C": "unlimited growth, off the film's composition, with solid C favoured", "450 °C": "no growth of IrAl, with solid C favoured; the co-reactant by itself, from the clean face, goes on depositing its own metal", "475 to 650 °C": "no growth of IrAl, with solid C favoured"}}, "one_simulated_cycle": {"about": "Cycle 100 of rev-vdW-DF2's simulation at 125 °C, on each nm². Only the largest amounts are given.", "doses": [{"dose": "Ir(Me-amd)(CO)2", "gases_given_off_less_taken_up": {"CO(g)": 1.2, "Ir(Me-amd)(CO)2(g)": -0.7, "CH3NC(CH3)NCH2(g)": 0.69, "H2(g)": 0.14}, "left_after_its_purge": {"Al(CH3)*": 7.2, "Ir(CO)2*": 2.9, "H*": 2.4, "C2H2*": 0.58, "CO*": 0.39, "CN*": 0.17}, "change_in_solids": {"Ir(s)": 0.25}}, {"dose": "Al(CH3)3", "gases_given_off_less_taken_up": {"H2(g)": 0.22, "CO(g)": 0.18}, "left_after_its_purge": {"Al(CH3)*": 7.2, "Ir(CO)2*": 2.4, "H*": 2.0, "CO*": 1.1, "C2H2*": 0.58, "CN*": 0.22}, "change_in_solids": {"Ir(s)": 0.45}}]}, "simulated_window_up_to_400_°C": {"rev-vdW-DF2": "none", "r²SCAN+rVV10": "none", "optB88-vdW": "none", "RPBE": "none", "agreement": "No functional has one.", "rev-vdW-DF2, if every adsorbate crowds every other": "none"}}